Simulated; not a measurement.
{"formula": "CuAuGa2O4", "space_group": "P-6m2", "property": "relaxed structure and formation energy", "method": {"name": "r²SCAN", "program": "dft", "known_error": "On oxides and halides in our tests, it missed measured formation enthalpies by 0.07 eV per atom and volumes by 1% on average. Its competing phases and elements may have used any of our builds. Put on one zero, their energies agreed within 0.13 meV per atom in nine of ten, but about one magnetic run in fifty ended in another state."}, "notes": ["A learned potential took the relaxation's first steps, and DFT finished it. No distortion of lower symmetry was looked for, except any that an order of spins or orbitals brings, so the crystal may be unstable against one.", "The values with spin–orbit coupling rest on a further run, with no atom moved. All the others leave it out.", "The hull is built from a list of measured and predicted phases of these elements, in the same method. Most of those were relaxed by a learned potential and then loosely by DFT, which in a few left the potential's cell as it was.", "In our tests the cohesive energies of 22 transition metals missed by 0.4 eV per atom on average, and a compound carries its elements' errors in proportion.", "A label such as O1 counts that element's sites, in the structure's order.", "The formation energy is relative to fcc Cu, fcc Au, α-Ga and O₂ molecules.", "Our list of phases has no other structure of this formula, so none was compared.", "r²SCAN binds monovalent Cu in oxides too weakly against divalent Cu and the metal, by about 0.1 eV for each Cu atom in our test against measurement. So it makes Cu₂O unstable against CuO and Cu, though the real one is stable.", "r²SCAN puts Cu's and Ag's filled d levels too high, so such a compound's gap is typically 0.8 to 1.5 eV too narrow, and can close."], "caution": "Some of these results are doubtful; see the notes after them.", "values": {"formation_energy_eV_per_atom": -1.42, "energy_above_hull_meV_per_atom": 77, "cohesive_energy_eV_per_atom": 4.46, "band_gap_eV": 0.68, "gap_is_direct": false, "least_direct_gap_eV": 1.81, "density_g_per_cm3": 8.4, "volume_Å3_per_atom": 11.46, "magnetic_order": "none", "formation_energy_with_spin_orbit_eV_per_atom": -1.418, "band_gap_with_spin_orbit_eV": 0.59, "least_direct_gap_with_spin_orbit_eV": 1.8, "dimensions_of_bonding": 3, "is_polar": false, "nearest_neighbours_Å": {"Cu–O": 1.85, "Ga–O": 1.99, "Au–O": 2.1}, "neighbours": {"Cu": "2 O at 1.85 Å (180° apart)", "Au": "2 O at 2.10 Å (180° apart) and 6 Au at 2.99 Å", "Ga": "6 O at 1.99 Å [GaO₆ octahedron, angles 83 to 97°]", "O1": "1 Cu at 1.85 Å and 3 Ga at 1.99 Å", "O2": "3 Ga at 1.99 Å and 1 Au at 2.10 Å"}, "shortest_distances_of_other_pairs_Å": {"Cu–Cu": 2.99, "Ga–Ga": 2.99, "Cu–Ga": 3.33, "Au–Ga": 3.54}, "lowest_mixture_of_other_formulas": [{"formula": "Ga2O3", "space_group": "C2/m", "share_of_atoms": 0.625, "formation_energy_eV_per_atom": -2.087, "structure_is_from": "the Materials Project"}, {"formula": "CuO", "space_group": "C2/c", "share_of_atoms": 0.25, "formation_energy_eV_per_atom": -0.771, "structure_is_from": "the Materials Project"}, {"formula": "Au", "share_of_atoms": 0.125}], "energy_above_that_mixture_meV_per_atom": 77}, "structure": {"cell": {"a": 2.986, "c": 11.879}, "sites": [["Cu", "1a", 0, 0, 0], ["Au", "1d", "1/3", "2/3", 0.5], ["Ga", "2i", "2/3", "1/3", 0.2402], ["O", "2g", 0, 0, 0.1556], ["O", "2h", "1/3", "2/3", 0.3236]], "relaxed_in": "r²SCAN", "before_relaxation": {"source": "a calculated one from the Open Quantum Materials Database", "space_group": "P-6m2", "cell": {"a": 2.995, "c": 11.887}, "sites": [["Cu", "1a", 0, 0, 0], ["Au", "1d", "1/3", "2/3", 0.5], ["Ga", "2i", "2/3", "1/3", 0.2395], ["O", "2g", 0, 0, 0.1544], ["O", "2h", "1/3", "2/3", 0.3234]]}}, "notes_on_the_results": {"notes": ["With a gap as narrow as this crystal's, r²SCAN can put the wrong valley lowest, as it does in Ge.", "Through its 6 O, Ga shares edges with 6 Ga. That count leaves out Cu and Au.", "No lower state came from starting with parallel or opposed spins.", "The band gap is indirect, from L to Γ. The least direct gap lies at Γ."]}, "run_times": {"relaxation_and_ground_state": ["The learned potential PET-MAD, first guess at the structure, which DFT may not use (8 atoms): 14 s on 4 vCPUs (AMD EPYC).", "r²SCAN single point, 6 runs (8 atoms): from 7 s (243 k-points, light settings) to 13 s (784 k-points) on 4 vCPUs (AMD EPYC), summing to 53 s.", "r²SCAN single point (16 atoms, 200 k-points, spin-polarised, light settings): 16 s on 16 vCPUs (AMD EPYC).", "r²SCAN relaxation (8 atoms, 300 k-points, 5 steps): 12 s on 4 vCPUs (AMD EPYC).", "r²SCAN single point with band energies, 2 runs (8 atoms, 363 k-points): 9 s (bands at 18 k-points) and 18 s (bands at 126 k-points) on 4 vCPUs (AMD EPYC).", "r²SCAN+SOC single point with band energies (8 atoms, 243 k-points, bands at 10 k-points): 16 s on 4 vCPUs (AMD EPYC).", "Together these used 12 vCPU-minutes."]}}